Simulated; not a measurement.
{"formula": "C12H8BrClN2O4", "space_group": "P-1", "property": "effective masses", "method": {"name": "r²SCAN+rVV10 without spin–orbit coupling or phonons, as the bare bands' conductivity masses, averaged over each edge's carriers at 300 K", "program": "The DFT code and BoltzTraP2 26.3.1"}, "notes": ["A carrier's mass is the harmonic mean over directions.", "The distance to the next band is the least at one k-point, among the states within 0.1 eV of the edge.", "A density-of-states mass gives the effective density of states at 300 K, and can lie under the conductivity mass where a band isn't parabolic.", "Coordinates of k are in the reciprocal axes of the conventional cell.", "The remaining notes are on the crystal's structure and ground state.", "In a crystal of molecules, the gap in r²SCAN+rVV10 was typically 35 to 45% narrower than by G₀W₀ in our tests."], "values": {"electron_mass_mₑ": 5.0, "electron_masses_by_direction_mₑ": {"at 23° from c": 2.6, "at 16° from b": 7.0, "at 14° from the normal to the bc plane": 14}, "electron_density_of_states_mass_mₑ": 4.5, "effective_density_of_conduction_states_at_300_K_per_cm3": 2.4e+20, "conduction_bottom_at": "zone-boundary point k = (0, 0.5, 0)", "distance_to_the_next_conduction_band_eV": 0.1, "hole_mass_mₑ": 6.9, "hole_masses_by_direction_mₑ": {"at 10° from [10−1]": 3.9, "at 13° from the normal to the ac plane": 6.4, "at 16° from [101]": 42}, "hole_density_of_states_mass_mₑ": 6.8, "effective_density_of_valence_states_at_300_K_per_cm3": 4.5e+20, "valence_top_at": "zone-boundary point k = (0, 0, 0.5)", "distance_to_the_next_valence_band_eV": 0.06}, "structure": {"cell": {"a": 8.052, "b": 8.915, "c": 9.118, "alpha": 87.79, "beta": 76.64, "gamma": 81.17}, "sites": [["C", "2i", 0.0252, 0.1905, 0.0756], ["C", "2i", 0.0562, 0.7749, 0.042], ["C", "2i", 0.1094, 0.5895, 0.8023], ["C", "2i", 0.1703, 0.64, 0.0355], ["C", "2i", 0.1831, 0.0271, 0.4033], ["C", "2i", 0.1987, 0.5437, 0.9135], ["C", "2i", 0.2808, 0.9535, 0.5145], ["C", "2i", 0.2799, 0.0341, 0.6431], ["C", "2i", 0.3611, 0.9702, 0.7539], ["C", "2i", 0.369, 0.8044, 0.4973], ["C", "2i", 0.443, 0.8214, 0.7337], ["C", "2i", 0.4492, 0.7372, 0.6076], ["H", "2i", 0.033, 0.8507, 0.1369], ["H", "2i", 0.1142, 0.0867, 0.0792], ["H", "2i", 0.098, 0.2201, 0.3247], ["H", "2i", 0.2134, 0.1495, 0.655], ["H", "2i", 0.2356, 0.6086, 0.1257], ["H", "2i", 0.2856, 0.4374, 0.9057], ["H", "2i", 0.3634, 0.0334, 0.8522], ["H", "2i", 0.4817, 0.3772, 0.4054], ["O", "2i", 0.1195, 0.9551, 0.3255], ["O", "2i", 0.1702, 0.1768, 0.4008], ["O", "2i", 0.407, 0.3842, 0.1674], ["O", "2i", 0.4572, 0.1702, 0.0493], ["N", "2i", 0.0016, 0.7177, 0.8053], ["N", "2i", 0.4672, 0.2494, 0.1528], ["Br", "2i", 0.1361, 0.4631, 0.6334], ["Cl", "2i", 0.3939, 0.6995, 0.3365]], "relaxed_in": "r²SCAN+rVV10", "starting_structure": "a measured one from the Crystallography Open Database"}, "ground_state": {"method": "r²SCAN+rVV10", "program": "dft", "energy_above_hull_meV_per_atom": 399, "magnetic_order": "none"}, "notes_on_the_results": {"on_the_method": {"known_error": "We have no test on crystals of molecules or on bands as narrow as its electrons' and holes', whose masses depend strongly on the functional, and whose real carriers often hop as small polarons."}}, "run_times": {"this_property": ["r²SCAN+rVV10 single point with band energies, 5 runs (56 atoms, 3×3×3 k-mesh): from 15 s (bands at 20 k-points) to 46 s (bands at 320 k-points) on 16 vCPUs, summing to 2.9 min.", "BoltzTraP2, band interpolation and Boltzmann transport (56 atoms, 7 bands, 330 irreducible k-points): 5 s on 4 vCPUs (AMD EPYC).", "Together these used 47 vCPU-minutes."]}}